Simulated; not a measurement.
{"formula": "Ca2Pt5P2", "space_group": "P4/mmm", "property": "plasma frequency and Fermi velocity", "method": {"name": "r²SCAN", "program": "The DFT code and BoltzTraP2 26.3.1", "known_error": "In our tests on 28 metals, its plasma frequencies missed the measured ones by 13% in the median and were mostly too high, most of all in the magnets Fe and FeSn, at 1.7 and 2.6 times the measured."}, "notes": ["BoltzTraP2 interpolated the bands from 858 irreducible k-points. The sums over the Fermi surface are at 300 K, without spin–orbit coupling. The plasma frequency is Drude's, unscreened. All electrons are taken to have one mean free path λ, which isn't calculated. Correlations that make electrons heavier are left out."], "structure": {"cell": {"a": 4.14, "c": 8.719}, "sites": [["Ca", "1a", 0, 0, 0], ["Ca", "1b", 0, 0, 0.5], ["Pt", "1c", 0.5, 0.5, 0], ["Pt", "4i", 0, 0.5, 0.2383], ["P", "2h", 0.5, 0.5, 0.3729]], "relaxed_in": "r²SCAN", "starting_structure": "a calculated one from the Alexandria database"}, "values": {"plasma_frequency_eV": 2.64, "rms_fermi_velocity_1e5_m_per_s": 4.07, "resistivity_times_mean_free_path_1e-16_ohm_m2": 32.9, "lowest_plasma_frequency_eV": 2.61, "highest_plasma_frequency_eV": 2.65, "resistivity_times_mean_free_path_along_best_axis_1e-16_ohm_m2": 31.9, "resistivity_times_mean_free_path_along_worst_axis_1e-16_ohm_m2": 35.1}, "ground_state": {"method": "r²SCAN", "program": "dft", "energy_above_hull_meV_per_atom": 86, "magnetic_order": "none"}, "notes_on_the_results": {"notes": ["The plasma frequency is 2.65 eV in the ab plane and 2.61 along c, with a root mean square of 2.64. On their own k-mesh, these sums have 0.27 states per eV and atom at the Fermi level.", "The resistivity times λ is 31.9 × 10⁻¹⁶ Ω m² in the ab plane and 35.1 along c, with a harmonic mean of 32.9."]}, "run_times": {"this_property": ["r²SCAN single point with band energies, 2 runs (9 atoms, 294 k-points): 12 s (bands at 140 k-points) and 18 s (bands at 60 k-points) on 4 vCPUs (AMD EPYC).", "r²SCAN single point with band energies, 5 runs (9 atoms, 294 k-points): from 7 s (bands at 320 k-points) to 20 s (bands at 858 k-points) on 16 vCPUs (AMD EPYC), summing to 54 s.", "BoltzTraP2, band interpolation and Boltzmann transport, 4 runs (9 atoms): from 7 s (4 bands, 60 irreducible k-points) to 15 s (5 bands, 140 irreducible k-points) on 4 vCPUs, summing to 39 s.", "Together these used 19 vCPU-minutes."]}}